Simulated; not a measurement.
{"film": "amorphous In–Hf–Zn oxide (In:Hf:Zn = 3:1:2)", "defect": "an oxygen vacancy", "series": "Oxygen vacancies in amorphous In–Hf–Zn oxide (In:Hf:Zn = 3:1:2), from site to site", "method": "Plane-wave PAW DFT in our DFT code, at the one k-point (¼, ¼, ¼) and at the film's own fixed lattice. r²SCAN found the structures, with the middle of a smooth cutoff at 330 eV in the searches and then at 540 eV. HSE06, DD-PBE0 and HISS are single points at those structures, at 510 eV. DD-PBE0 has 1/ε∞ = 0.251 of exact exchange, by the film's calculated ε∞, and HISS is a double range-separated hybrid. An even number of electrons was relaxed without spin, and then tested for a lower magnetic state in r²SCAN, but in the hybrids only at saddles with a narrow gap. \"HSE06, relaxed\" is no single point, but has each structure converged again in HSE06. At each charge DFT relaxed starting structures about the site, and for a full shell that stayed there a learned potential proposed more. The lowest form at the site was taken, which needn't be the lowest in the cell. Where hops were searched, it then settled, step by step, into any lower minimum that it reaches with its electrons kept, either over less than 0.2 eV or, if that minimum is no hop away, by a way no higher than its lowest hop. Values are for the settled form unless they say otherwise. A vacancy lies at that O site of the perfect film which is left over when all O are matched to those by the least movement, so it can move while trapped electrons stay on some of the same metals. An ionised one often settles at another site, and its main level then includes that move. Annealing, which wasn't done, would let an ionised one find lower sites and the glass close up further about it, and so raise its levels. Where no other start held two electrons, some moved metals or an O by 1 to 3 Å to make room for them, and how fast such a form arises is unknown. A formation energy has the Fermi level at the conduction edge, counts O from ½O₂ and H from ½H₂ at rest, and has Kumagai and Oba's correction for a charge's images. A level (q/q′) is the Fermi level at which those charges tie. Levels are counted from the same method's conduction edge in the perfect cell, with its atoms at rest, so a negative one is in the gap and a positive one in the band. That edge is at Γ, from a 2×2×2 mesh. Electrons that spread over more than a quarter of the atoms are the band's, and give no value. Atoms' shares and charges, lengths and harmonic wavenumbers are r²SCAN's. A free energy adds the ideal gas and three modes for each atom that comes or goes, and no other change in the film's vibrations or edges. To see whether the glass itself had relaxed, each full shell's form was undone, with any missing O put back in the best of up to 25 holes. A form one hop away wasn't, and may include such a gain. It's the end of one of the lowest few hops, and others may end lower. A metal counts as bonded to O and to H within 2.65 and 2.45 Å for In, 2.75 and 2.45 Å for Hf and 2.5 and 2.25 Å for Zn. A bond to O is broken or made if it passes that by 0.15 Å on both sides. Coordinates are in Å from the O, the vacant site, the H or the middle of two H.", "film's_making": "The film is modelled by 6 cubic and periodic cells of 145 atoms, with no surface and no hydrogen of their own. They're fully oxidised (In at +3, Hf at +4, Zn at +2), so no cation dopes them, and they have no carriers. A learned potential cooled each from a melt, at 30 K/ps from 1,900 to 700 K, at no pressure. Its cations began mixed at random, and cells so small can't show whether they would separate. 1 more of this film's cells was dropped for beginning to crystallise. r²SCAN relaxed the cells to zero pressure, though a cube keeps a shear stress, mostly of 1 to 2 GPa, and aged them: it put a vacancy (neutral, and +2) or a proton at each O, or a hydride beside each metal atom, relaxed, undid that and relaxed again, and kept forms that were over 0.04 eV lower with no O–O or metal–metal bond. A wider search can still find lower ones. A sputtered or ALD film isn't made so, and its structure may differ.", "known_errors": "A random sample of defects was repeated, across some tens of amorphous oxides of In or Sn with various other cations. At the same structures, 34 r²SCAN levels differed in VASP by 0.03 eV, and 70 formation energies by 0.05 (root mean squares; 2 and 4% of the gap). From each method's conduction edge, 136 levels lay on average 0.53 eV higher in r²SCAN than in the RPA with G₀W₀'s edge, and 0.38 higher in HSE06 (20 and 14% of G₀W₀'s gap). DD-PBE0's and HISS's differed from the RPA's by 2 and 4% of it (root mean squares), though their gaps are 19 and 23% wider. None of those was a one-electron level, or that of a hydroxyl's own search. The following tests are of the same methods in amorphous In–Ga–Zn oxides, and not in this film. At 34 sites r²SCAN's search was repeated with twice the effort and another seed. Of their 60 forms, 49 kept their energy within 0.05 eV. Seven came out lower, by up to 0.4 eV (about 30% of r²SCAN's gap), and four higher, by up to 0.75. Forms in five compositions were relaxed again in cells eight times as large, in r²SCAN at the lower cutoff and with no new search. Some bare vacancies then gave their electrons to the band, and fell by 0.4 to 1.5 eV (30% of r²SCAN's gap or more), so the small cell can hold forms that a film wouldn't. They were all three neutral ones whose filled level lay within 0.3 eV of the conduction edge, three of 13 from there to 0.7, and seven of nine at +1 within 0.6, but none of 13 deeper forms. With electrons kept at the defect, 39 levels moved by 0.05 eV (root mean square; 4% of that gap), and 81 formation energies by 0.06, but 20 others, in which more than five atoms move over 0.5 Å, by 0.18 (15%). Where the ionised vacancy barely stays at its site, how far it settles depends on the search. ", "lab_check": "Nothing that this method gives for defects in this film has been checked against measurements. Against six measured amorphous oxides with Sn or Mg, HSE06's gaps were on average 31% too narrow, and HISS's and DD-PBE0's 12 and 15% off (root mean squares). What follows is of the same method in oxides of In, Ga and Zn alone. We found no measured thermodynamic level or formation energy of this defect in an amorphous film, so those and their trends with composition are unchecked. In crystalline ZnO, each method makes the vacancy deep, with no stable +1 charge, as is observed. Its filled level's depth there was 32% (1.0 eV) less than its absorption peak's energy in HSE06, which misses our bar of 0.8 eV, and 9 to 11% less in DD-PBE0 and HISS. With no bar set, 53 neutral vacancies' filled levels in amorphous InGaZnO₄ were compared with the mean optical depths of states in two sorts of transistor, which were put down to vacancies only by comparison with DFT. On average HSE06's were 17 and 31% too shallow, DD-PBE0's 36 and 13% too deep, and HISS's within 15%. HSE06's gap of amorphous InGaZnO₄ is 21% under measured ones, and DD-PBE0's and HISS's are 8 to 9% over.", "cell": {"atoms": "In30 Hf10 Zn20 O85", "side_Å": 12.29, "film's_density_g/cm³": 7.16}, "site": "cell 3, site 85 (In2Zn2), an O that was chosen at random, apart from its cell's others, but its defect then led to a lower form of the cell, in which it needn't be a typical one", "that_O_in_the_perfect_film": {"its_metals_(and_how_many_O_each_has)": "Zn at 1.86 Å (4 O), In at 2.12 Å (5 O), In at 2.20 Å (6 O), Zn at 2.28 Å (5 O)", "Bader_charge_e": -1.27, "electron's_potential_energy_over_the_mean_at_O_eV": -0.01, "atoms_within_3.5_Å_xyz": "O 0.00 0.00 0.00; Zn 0.89 -1.63 0.18; In 0.64 1.67 -1.13; In -2.18 0.26 0.14; Zn 1.14 0.77 1.82; O -1.48 1.98 -1.17; O 2.38 -0.83 1.35; O 1.39 2.41 0.67; O -2.05 -1.17 1.77; O -0.64 -0.34 -3.05; O -2.14 1.64 1.68; O 0.11 -0.20 3.19; O 0.77 -2.87 1.79; O 3.02 1.29 -1.13"}, "cell's_gap_eV": {"r²SCAN": 1.62, "HSE06": 2.62, "DD-PBE0": 3.33, "HISS": 3.51, "HSE06, relaxed": 2.65}, "calculated_static_permittivity_in_the_correction": 17.2, "charges": [{"charge": "+2", "starting_structures": "29, of which 3 went to another place or bonding", "has_settled_at_another_O_site": {"its_metals_(and_how_many_O_each_has)": "In at 2.07 Å (5 O), In at 2.14 Å (5 O), In at 2.30 Å (6 O)", "Bader_charge_e": -1.26, "electron's_potential_energy_over_the_mean_at_O_eV": 0.29}, "from_the_chosen_site_Å": 5.33, "film's_change": {"furthest_move": "O by 2.53 Å", "move_over_0.5_Å": "5 O and 1 Zn", "bonds_broken": "4 In–O and 1 Zn–O", "bonds_made": "3 In–O and 2 Zn–O"}, "atoms_within_3.5_Å_xyz": "In 0.99 -1.66 -0.32; O 1.46 0.18 -1.50; O 1.48 -0.83 1.52; In 1.30 1.29 1.80; In -2.12 -0.40 1.47; Zn 0.65 2.01 -1.64; O 0.47 2.65 0.50; O -0.79 0.83 2.48; O -2.74 1.02 0.04; O -1.77 -1.17 -2.21; O -0.56 -3.15 0.23; O -1.28 2.31 -1.94; In 0.24 -0.76 -3.25; O 0.52 -2.49 -2.18; In -1.66 2.96 0.05", "formation_energy_eV": {"r²SCAN": 2.7, "HSE06": 2.75, "DD-PBE0": 3.41, "HISS": 3.66, "HSE06, relaxed": 2.78}, "of_which_the_images'_correction_in_r²SCAN_eV": 0.26, "formation_energy_at_the_chosen_site,_before_it_settles_eV": {"r²SCAN": 3.3, "HSE06": 3.38, "DD-PBE0": 4.04, "HISS": 4.42, "HSE06, relaxed": 3.4}}, {"charge": "+1", "starting_structures": "5, of which 2 gave electrons to the conduction band", "trapped_electrons": {"of_the_highest_filled_level": "In with 4 O has 25% (and gains 0.42 e), Zn with 4 O has 16% (and gains 0.17 e)", "closest_of_those_metals": "In–Zn at 3.15 Å, against 3.56 in the perfect film"}, "film's_change": {"furthest_move": "O by 1.00 Å", "move_over_0.5_Å": "2 O and 1 In", "bonds_broken": "2 In–O", "bonds_made": "1 Zn–O"}, "trapped_electrons'_Kohn–Sham_level_eV": {"r²SCAN": -0.74, "HSE06": -1.3, "DD-PBE0": -1.98, "HISS": -1.86, "HSE06, relaxed": -1.25}, "formation_energy_eV": {"r²SCAN": 3.82, "HSE06": 3.76, "DD-PBE0": 4.1, "HISS": 4.53, "HSE06, relaxed": 3.77}, "of_which_the_images'_correction_in_r²SCAN_eV": 0.08}, {"charge": "0", "starting_structures": "36, of which 7 gave electrons to the conduction band", "trapped_electrons": {"of_the_highest_filled_level": "Zn with 3 O has 22% (and gains 0.47 e), In with 3 O has 20% (and gains 0.68 e)", "closest_of_those_metals": "Zn–In at 2.64 Å, against 3.56 in the perfect film"}, "film's_change": {"furthest_move": "O by 0.82 Å", "move_over_0.5_Å": "3 O and 2 In", "bonds_broken": "1 Zn–O", "bonds_made": "2 Zn–O"}, "atoms_within_3.5_Å_xyz": "In 0.64 0.93 -1.01; Zn 0.97 -1.44 0.10; O -1.44 1.49 -0.93; Zn 1.36 0.89 1.93; In -2.67 0.34 0.26; O 1.40 2.30 0.54; O -2.06 -1.08 1.71; O 2.45 -0.76 1.43; O 0.08 -0.04 3.09; O -0.59 -0.60 -3.18; O 0.80 -2.74 1.71", "trapped_electrons'_Kohn–Sham_level_eV": {"r²SCAN": -1.09, "HSE06": -1.73, "DD-PBE0": -2.41, "HISS": -2.3, "HSE06, relaxed": -1.75}, "formation_energy_eV": {"r²SCAN": 3.2, "HSE06": 2.92, "DD-PBE0": 2.93, "HISS": 3.27, "HSE06, relaxed": 2.9}, "a_lower_form_one_hop_away": {"hop": "the vacancy moves", "barrier_in_r²SCAN_eV": 0.76, "formation_energy_eV": {"r²SCAN": 2.82, "HSE06": 2.58, "DD-PBE0": 2.61, "HISS": 3.0, "HSE06, relaxed": 2.57}}}], "level_(+2/0)_from_the_conduction_edge_eV": {"r²SCAN": 0.25, "HSE06": 0.08, "DD-PBE0": -0.24, "HISS": -0.2, "HSE06, relaxed": 0.06}, "that_level_with_the_lower_forms_one_hop_away_eV": {"r²SCAN": 0.06, "HSE06": -0.08, "DD-PBE0": -0.4, "HISS": -0.33, "HSE06, relaxed": -0.1}, "stable_charge_at_the_conduction_edge,_before_any_hop": {"r²SCAN": "+2", "HSE06": "+2", "DD-PBE0": "0", "HISS": "0", "HSE06, relaxed": "+2"}, "those_methods_agree_on_it": false, "levels_with_every_charge_at_the_chosen_site_eV": {"(+2/0)": {"r²SCAN": -0.05, "HSE06": -0.23, "DD-PBE0": -0.55, "HISS": -0.58, "HSE06, relaxed": -0.25}, "(+2/+1)": {"r²SCAN": 0.52, "HSE06": 0.38, "DD-PBE0": 0.06, "HISS": 0.11, "HSE06, relaxed": 0.37}, "(+1/0)": {"r²SCAN": -0.62, "HSE06": -0.84, "DD-PBE0": -1.17, "HISS": -1.26, "HSE06, relaxed": -0.88}}, "correlation_energy_U_there,_the_second_electron's_level_less_the_first's_eV": {"r²SCAN": -1.14, "HSE06": -1.22, "DD-PBE0": -1.23, "HISS": -1.36, "HSE06, relaxed": -1.25}, "notes": ["Adding this defect and undoing it lowered the cell by 0.09 eV in r²SCAN, so the search began again from the lower cell, in which the chosen O may have moved, and all values are counted from that.", "In HSE06 and relaxed HSE06, the other charge is the stable one after that hop."], "note_on_the_runs": "A run of rough relaxations has up to four, with the time of all and the steps of the longest.", "run_times": ["rough r²SCAN relaxations of a search, in our DFT code, 90 runs (144 to 145 atoms): 54 to 2,341 s each on 4 vCPUs (AMD EPYC, Intel Xeon).", "relaxations with a learned potential, and not DFT, 4 runs (144 atoms): 6 to 8 s each on one shared H100.", "r²SCAN relaxation and single point, in our DFT code, 6 runs (144 to 145 atoms): 207 to 585 s each on 8 vCPUs (AMD EPYC, Intel Xeon).", "single points in HSE06, DD-PBE0, HISS, with the search for lower states, in our DFT code, 5 runs (144 to 145 atoms): 49 to 160 s each on one H100.", "HSE06 relaxation and single point, in our DFT code, 5 runs (144 to 145 atoms): 25 to 74 s each on one H100.", "the molecule O₂ in each method, in our DFT code (2 atoms): 559 s on 8 vCPUs (Intel Xeon).", "r²SCAN force constants by finite differences, in our DFT code (145 atoms): 239 s on 8 vCPUs (AMD EPYC).", "single points in r²SCAN, HSE06, DD-PBE0, HISS, with the search for lower states, in our DFT code (145 atoms): 133 s on one H100.", "single points in HSE06, with the search for lower states, in our DFT code (145 atoms): 39 s on one H100."]}